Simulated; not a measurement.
{"formula": "BaCu2Se3", "space_group": "P2_1/m", "property": "plasma frequency and Fermi velocity", "method": {"name": "r²SCAN", "program": "The DFT code and BoltzTraP2 26.3.1", "known_error": "In our tests on 28 metals, its plasma frequencies missed the measured ones by 13% in the median and were mostly too high, most of all in the magnets Fe and FeSn, at 1.7 and 2.6 times the measured."}, "notes": ["BoltzTraP2 interpolated the bands from 1480 irreducible k-points. The sums over the Fermi surface are at 300 K, without spin–orbit coupling. The plasma frequency is Drude's, unscreened. All electrons are taken to have one mean free path λ, which isn't calculated. Correlations that make electrons heavier are left out."], "structure": {"cell": {"a": 4.634, "b": 4.766, "c": 13.016, "beta": 96.57}, "sites": [["Ba", "2e", 0.151, 0.25, 0.2901], ["Cu", "2e", 0.1769, 0.25, 0.9154], ["Cu", "2e", 0.269, 0.25, 0.568], ["Se", "2e", 0.3826, 0.25, 0.7579], ["Se", "2e", 0.7482, 0.25, 0.4992], ["Se", "2e", 0.8643, 0.25, 0.0449]], "relaxed_in": "r²SCAN", "starting_structure": "a calculated one from the Alexandria database"}, "values": {"plasma_frequency_eV": 3.67, "rms_fermi_velocity_1e5_m_per_s": 7.09, "resistivity_times_mean_free_path_1e-16_ohm_m2": 26.5, "lowest_plasma_frequency_eV": 0.52, "highest_plasma_frequency_eV": 5.45, "resistivity_times_mean_free_path_along_best_axis_1e-16_ohm_m2": 12.1, "resistivity_times_mean_free_path_along_worst_axis_1e-16_ohm_m2": null}, "ground_state": {"method": "r²SCAN", "program": "dft", "energy_above_hull_meV_per_atom": 50, "magnetic_order": "none"}, "notes_on_the_results": {"notes": ["The plasma frequency is 5.45 eV along b, 3.24 along a and 0.52 normal to the ab plane, with a root mean square of 3.67. On their own k-mesh, these sums have 0.24 states per eV and atom at the Fermi level.", "The resistivity times λ is 12.1 × 10⁻¹⁶ Ω m² along b, 34.0 along a and 1100 normal to the ab plane, with a harmonic mean of 26.5. A product of over 999 isn't given as a value, since it is only rough, and the k-mesh's noise can make it far too low."]}, "run_times": {"this_property": ["r²SCAN single point with band energies, 8 runs (12 atoms, 168 k-points): from 10 s (bands at 84 k-points) to 62 s (bands at 740 k-points) on 16 vCPUs, summing to 4.8 min.", "BoltzTraP2, band interpolation and Boltzmann transport, 4 runs (12 atoms, 4 bands): from 3 s (84 irreducible k-points) to 10 s (1,480 irreducible k-points) on 4 vCPUs (AMD EPYC), summing to 20 s.", "Together these used 79 vCPU-minutes."]}}